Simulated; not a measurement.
{"formula": "SrCu2F8", "space_group": "I422", "property": "surface energy and band edges", "of": {"face": "(1 1 2)", "termination": "F, with 2 F at 1.02 Å beneath it as cut"}, "method": {"name": "r²SCAN on a slab", "program": "dft"}, "notes": ["The cut isn't flat, but goes round some atoms.", "The cut breaks 7.8 Sr–F (2.50 Å) bonds per nm², for the two new faces together.", "The slab is bare and stoichiometric. A learned potential (PET-OMat) chose its cut and starting positions, from which r²SCAN relaxed it, with its middle held.", "The remaining notes are on the crystal's structure and ground state.", "In our tests on oxides and fluorides of Cu or Ag that is beyond divalent, the gap in r²SCAN was typically 45 to 65% narrower than HSE06's, which may itself be too wide."], "caution": "Some of these results are doubtful; see the notes after them.", "structure": {"cell": {"a": 5.426, "c": 10.891}, "sites": [["Sr", "2a", 0, 0, 0], ["Cu", "4d", 0, 0.5, 0.25], ["F", "16k", 0.1596, 0.3334, 0.8626]], "relaxed_in": "r²SCAN", "starting_structure": "a calculated one, made by putting other elements into a structure from the Materials Project or the Crystallography Open Database and relaxing it with the learned potential PET-OMat", "slab": {"atoms": 66, "thickness_A": 18.8, "surface_cell": {"a": 6.66, "b": 7.67, "gamma": 90.0}}}, "values": {"surface_energy_J_per_m2": null, "ionisation_energy_eV": null, "electron_affinity_eV": null}, "ground_state": {"method": "r²SCAN", "program": "dft", "energy_above_hull_meV_per_atom": 61, "magnetic_order": "none"}, "notes_on_the_results": {"notes": ["More than 3.5 Å below the face, neighbouring atoms move 0.5 Å against each other as the slab relaxes, so it may no longer be a piece of this crystal. So its figures are unreliable, and none is given as a value.", "The remaining notes are on the crystal's structure and ground state.", "Another structure of this formula, one from Alexandria in space group C2, lies 7 meV per atom below the crystal."], "on_the_method": {"known_error": "None applies, since it gives no value."}}, "run_times": {"this_property": ["The learned potential PET-OMat, first guess at the structure, which DFT may not use (11 atoms): 7 s on 4 vCPUs (AMD EPYC).", "The learned potential PET-OMat, screening and relaxations of candidate slabs, 3 runs (at most 128 atoms): from 1.9 min (1 face) to 13 min (12 faces) on 16 vCPUs (AMD EPYC), summing to 18 min.", "r²SCAN relaxation in a fixed cell, 4 runs (9 k-points, cell with vacuum): from 20 s (33 atoms, 5 steps) to 49 s (66 atoms, 6 steps) on 16 vCPUs, summing to 2.3 min.", "r²SCAN relaxation in a fixed cell (22 atoms, 9 k-points, cell with vacuum, 5 steps): 22 s on 4 vCPUs (Intel Xeon).", "r²SCAN single point, 3 runs (cell with vacuum): from 20 s (33 atoms, 16 k-points) to 43 s (66 atoms, 12 k-points) on 16 vCPUs (Intel Xeon), summing to 91 s.", "r²SCAN single point, 6 runs: from 10 s (11 atoms, 80 k-points) to 61 s (33 atoms, 16 k-points, cell with vacuum) on 4 vCPUs, summing to 2.4 min.", "r²SCAN single point with band energies, 2 runs (cell with vacuum): 43 s (33 atoms, 16 k-points, bands at 28 k-points) and 1.7 min (66 atoms, 12 k-points, bands at 16 k-points) on 16 vCPUs (Intel Xeon).", "r²SCAN single point with band energies (11 atoms, 75 k-points, bands at 1 k-point): 6 s on 4 vCPUs (Intel Xeon).", "HSE06 single point with band energies (11 atoms, 75 k-points, bands at 4 k-points): 28 s on 16 vCPUs (Intel Xeon).", "HSE06 single point (22 atoms, 9 k-points, cell with vacuum): 31 s on 16 vCPUs (Intel Xeon).", "Together these used 6.9 vCPU-hours.", "These runs were for 3 cuts of its faces together."]}}